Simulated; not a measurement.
{"formula": "ZnGa2SiAs4", "space_group": "I-42m", "property": "effective masses", "method": {"name": "r²SCAN without spin–orbit coupling or phonons, as the bare bands' conductivity masses, averaged over each edge's carriers at 300 K", "program": "The DFT code and BoltzTraP2 26.3.1", "known_error": "In our tests against HSE06 with spin–orbit coupling, r²SCAN's mean masses were 8% off for the electrons of 12 semiconductors and 13% off for the holes of nine, which were mostly too light."}, "notes": ["A carrier's mass is the harmonic mean over directions.", "The distance to the next band is the least at one k-point, among the states within 0.1 eV of the edge.", "The remaining notes are on the crystal's structure and ground state.", "The gap in r²SCAN is typically 20 to 30% too narrow, by our tests."], "values": {"electron_mass_mₑ": 0.15, "electron_masses_by_direction_mₑ": {"in the ab plane": 0.15, "along c": 0.16}, "electron_density_of_states_mass_mₑ": 0.3, "effective_density_of_conduction_states_at_300_K_per_cm3": 4.1e+18, "conduction_bottom_at": "Γ", "distance_to_the_next_conduction_band_eV": 0.27, "hole_mass_mₑ": 0.38, "hole_masses_by_direction_mₑ": {"in the ab plane": 0.39, "along c": 0.35}, "hole_density_of_states_mass_mₑ": 0.64, "effective_density_of_valence_states_at_300_K_per_cm3": 1.3e+19, "valence_top_at": "Γ", "distance_to_the_next_valence_band_eV": 0.0}, "structure": {"cell": {"a": 5.638, "c": 11.122}, "sites": [["Zn", "2a", 0, 0, 0], ["Ga", "4d", 0, 0.5, 0.25], ["Si", "2b", 0, 0, 0.5], ["As", "8i", 0.2435, 0.2435, 0.3781]], "relaxed_in": "r²SCAN", "starting_structure": "a calculated one from the Alexandria database"}, "ground_state": {"method": "r²SCAN", "program": "dft", "energy_above_hull_meV_per_atom": 1, "magnetic_order": "none"}, "run_times": {"this_property": ["r²SCAN single point with band energies (8 atoms, 75 k-points, bands at 38 k-points): 21 s on 4 vCPUs (AMD EPYC).", "r²SCAN single point with band energies, 5 runs (8 atoms, 75 k-points): from 11 s (bands at 253 k-points) to 28 s (bands at 320 k-points) on 16 vCPUs, summing to 83 s.", "BoltzTraP2, band interpolation and Boltzmann transport (8 atoms, 6 bands, 690 irreducible k-points): 18 s on 4 vCPUs (Intel Xeon).", "Together these used 25 vCPU-minutes."]}}